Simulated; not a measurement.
{"material": "amorphous SiO₂/largely crystalline HfO₂ with an oxide layer of 50% Hg and 50% Lu", "family": "dipole layers between amorphous silica and largely crystalline hafnia", "design": {"dopant": "Lu", "codopant": "Hg", "share": 50}, "added_cations_1e14_per_cm2": {"Hg": 3.63, "Lu": 3.63}, "method": "Learned potentials made this structure. NEP89 quenched the two films, and PET-MAD relaxed them, and then, with every mass set to 25 u, melted the middle of the stack at 5000 K, held it at 3200 K for 4.5 ps, cooled it to 1400 K in 9 ps and then to 100 K, and relaxed it. r²SCAN at 500 eV (PAW, Γ point, dipole correction) then relaxed it for up to 12 steps, towards 0.12 eV/Å. Atoms tagged 0 stayed where the potentials put them, and those tagged 2 moved as one body. The undoped stacks' and crystalline oxides' values were calculated beforehand in the DFT code, with the same PAW files. A threshold shift is the vacuum step of a blank, which is the same stack with a layer of HfO₂, less this stack's.", "check_against_measurements": "This method missed its check: for six elements, differences between mean shifts were 0.32 V off, where 0.25 was allowed and predicting no change gives 0.44. That supports a large change's direction, and not its size. The other quantities are unchecked. No measured shift was compared for Hg. No measured shift was compared for Lu.", "limits": "There is no silicon channel, gate metal or fixed charge, and the layer was put at the interface by hand. The potentials have no explicit long-range electrostatics. PET-MAD's energies favour large dipoles more than r²SCAN's do, so it probably exaggerates differences between layers. The slab's free faces can set its gap. The melt's height is fixed by an assumed volume for each oxide, which the added thickness mostly repeats.", "note": "This is one small glass. Its step scatters from glass to glass by 0.6 to 1.2 V, depending on the layer, so only the mean of many is a prediction. A state's shares are as the DFT code divides it among the atoms, and another division would give other shares.", "zero_of_the_shifts": "The blank only adds HfO₂ to HfO₂, which should shift nothing, yet its vacuum step lies 0.26 ± 0.05 V from that of the stack with no layer, for an unknown cause. So the zero of these shifts is unsure by about that much, and those from the blank were mostly more negative than the measured ones.", "r2SCAN": {"vacuum_step_hafnia_less_silica_eV": -0.749, "slab_gap_eV": 0.291, "highest_filled_state_shares": {"Si": 0.0, "O": 0.9, "Hf": 0.03, "Hg": 0.06, "Lu": 0.0}, "lowest_empty_state_shares": {"Si": 0.01, "O": 0.53, "Hf": 0.01, "Hg": 0.43, "Lu": 0.02}, "threshold_shift_V": -1.104, "largest_force_left_eV_per_angstrom": 0.32, "dopants": {"Hg": {"effective_coordination_number": 2.3, "oxygen_bond_angstrom": 2.117, "share_of_its_oxygens_on_Si": 0.5, "share_of_its_oxygens_on_Hf": 0.38}, "Lu": {"effective_coordination_number": 5.78, "oxygen_bond_angstrom": 2.237, "share_of_its_oxygens_on_Si": 0.33, "share_of_its_oxygens_on_Hf": 0.62}}, "Si_O_Si_bridges": 43, "oxygens_on_one_Si": 10, "O_O_bonds": 0}, "structure_from_the_learned_potentials": {"cell_angstrom": [10.5, 10.5, 29.0], "elements": "Si Si Si O O O O O Si O O O O O O O O O Si O Si O O O Si O O O O O Si O Si O O Si Si O Si Si Si O O O Si O O O Si O O Si O Si Si O O O O O O O O Si O O O Si Si O Si Si Hf O O Hf Hf O Hf O O O O O O Hf O Hf O Hf Hf O O Hf Hf O O O O Hf O O Hf O O O O Hf Hf Hf O Hf O O O O O Hf O O O O O Hf O Hf Hf O Hf O O O Hf O Hf O O O O O Hf O O O O Hg Lu O O Lu O O O Hg O Hg O Lu O Lu Hg O", "tags": "101000110010010110110100101010110101100011110110011011010001100101011000122122212221121222221212122211121121112211112121112121221111222221211121111111111111111111", "positions_angstrom": [[5.376, 9.437, 10.617], [5.356, 6.507, 5.874], [5.551, 1.543, 9.167], [4.18, 5.397, 5.713], [1.628, 4.806, 5.641], [1.114, 8.47, 7.808], [4.95, 2.2, 10.474], [5.87, 6.59, 12.229], [8.049, 5.33, 6.085], [6.78, 2.412, 8.538], [1.186, 8.761, 17.95], [6.089, 2.103, 6.022], [2.906, 4.525, 7.937], [9.974, 9.033, 19.881], [0.042, 10.028, 6.009], [0.615, 2.289, 13.328], [6.483, 9.51, 11.819], [6.75, 5.894, 5.28], [2.925, 5.591, 9.26], [6.009, 0.054, 9.581], [1.043, 8.726, 6.215], [5.498, 8.052, 9.775], [2.514, 9.02, 5.656], [9.442, 9.755, 8.342], [0.495, 1.588, 9.555], [4.476, 9.098, 7.56], [2.969, 2.529, 12.14], [7.927, 3.803, 6.594], [3.74, 9.652, 10.855], [8.487, 1.21, 6.791], [0.259, 4.549, 10.427], [9.752, 1.056, 10.452], [0.017, 8.71, 8.965], [5.275, 3.997, 12.245], [3.513, 2.834, 6.0], [2.041, 1.572, 13.1], [4.55, 1.495, 14.637], [0.571, 7.324, 5.555], [4.574, 1.642, 6.373], [4.758, 7.742, 8.394], [4.843, 9.158, 15.923], [0.726, 3.137, 9.844], [5.16, 1.5, 13.09], [2.834, 6.403, 16.303], [0.358, 5.767, 5.994], [1.934, 0.875, 9.864], [0.966, 9.06, 10.293], [5.62, 6.753, 7.456], [9.351, 6.058, 8.52], [1.46, 5.578, 9.983], [9.333, 4.956, 9.694], [4.083, 9.208, 5.979], [3.968, 5.436, 10.523], [0.064, 3.845, 13.508], [9.804, 0.37, 7.213], [9.601, 7.446, 9.316], [4.896, 7.964, 5.254], [0.142, 5.61, 7.615], [4.504, 1.344, 7.978], [4.638, 1.186, 18.13], [2.957, 8.998, 19.72], [0.369, 1.413, 7.918], [4.37, 0.25, 5.555], [4.699, 5.515, 12.055], [9.456, 5.36, 5.259], [3.757, 5.684, 13.38], [3.315, 7.041, 8.56], [2.141, 10.112, 10.844], [4.593, 2.574, 12.004], [8.207, 6.273, 7.406], [3.06, 4.377, 6.314], [7.349, 2.369, 7.002], [6.345, 2.334, 18.555], [9.882, 5.171, 23.689], [6.385, 7.978, 23.745], [6.588, 7.574, 18.13], [1.136, 9.129, 23.314], [9.884, 10.421, 23.69], [8.133, 3.878, 23.318], [2.902, 1.038, 20.095], [1.134, 7.659, 21.923], [1.132, 5.135, 21.731], [2.883, 5.171, 23.685], [2.577, 3.693, 16.719], [6.484, 5.7, 15.463], [2.884, 1.295, 22.215], [8.268, 8.767, 18.04], [8.136, 9.128, 23.318], [6.381, 2.728, 23.746], [6.383, 1.292, 22.22], [1.133, 3.879, 23.313], [8.131, 2.408, 21.932], [2.76, 3.762, 19.606], [2.885, 6.545, 22.215], [8.141, 4.841, 19.605], [4.642, 10.384, 21.732], [6.203, 9.026, 19.488], [2.885, 7.981, 23.74], [4.639, 5.135, 21.733], [4.634, 3.879, 23.316], [9.848, 1.004, 19.947], [2.985, 6.306, 20.052], [1.142, 10.181, 19.512], [8.134, 7.658, 21.929], [7.893, 3.534, 17.857], [8.055, 6.14, 18.04], [8.133, 5.132, 21.735], [9.721, 2.142, 17.953], [1.183, 5.151, 16.222], [4.536, 10.237, 19.589], [4.636, 7.659, 21.927], [9.882, 1.293, 22.218], [4.465, 8.282, 14.61], [9.174, 4.004, 14.273], [9.575, 1.206, 16.228], [6.423, 6.287, 20.065], [8.133, 10.383, 21.736], [2.974, 2.403, 18.16], [6.383, 5.169, 23.692], [4.874, 3.782, 17.999], [6.414, 3.738, 20.008], [10.007, 6.414, 16.143], [1.132, 10.384, 21.731], [8.205, 10.097, 19.592], [9.887, 7.98, 23.741], [2.819, 7.508, 18.164], [4.638, 9.129, 23.316], [1.132, 2.408, 21.924], [1.013, 4.824, 19.734], [1.215, 1.339, 18.145], [6.298, 1.023, 20.157], [9.839, 6.205, 20.102], [6.385, 6.542, 22.219], [4.634, 2.41, 21.926], [9.883, 6.544, 22.217], [6.384, 10.419, 23.694], [2.885, 10.422, 23.684], [10.361, 3.854, 17.054], [2.882, 2.731, 23.739], [9.882, 3.673, 19.656], [4.702, 5.08, 19.6], [4.773, 6.464, 18.074], [9.884, 2.73, 23.743], [6.278, 8.469, 16.324], [2.912, 1.302, 14.447], [10.395, 7.836, 14.074], [9.949, 7.492, 18.25], [4.932, 2.85, 15.371], [8.327, 8.474, 14.246], [8.447, 4.86, 16.063], [1.797, 0.108, 12.358], [1.209, 4.66, 14.315], [1.206, 6.081, 18.225], [2.387, 7.254, 13.831], [5.1, 0.196, 15.442], [8.791, 10.134, 15.357], [0.004, 4.511, 11.999], [4.51, 4.831, 15.999], [7.911, 1.031, 18.215], [6.393, 7.38, 14.115], [8.18, 10.491, 11.139], [3.99, 9.065, 17.314]]}, "structure_after_r2SCAN": {"cell_angstrom": [10.5, 10.5, 29.0], "elements": "Si Si Si O O O O O Si O O O O O O O O O Si O Si O O O Si O O O O O Si O Si O O Si Si O Si Si Si O O O Si O O O Si O O Si O Si Si O O O O O O O O Si O O O Si Si O Si Si Hf O O Hf Hf O Hf O O O O O O Hf O Hf O Hf Hf O O Hf Hf O O O O Hf O O Hf O O O O Hf Hf Hf O Hf O O O O O Hf O O O O O Hf O Hf Hf O Hf O O O Hf O Hf O O O O O Hf O O O O Hg Lu O O Lu O O O Hg O Hg O Lu O Lu Hg O", "tags": "101000110010010110110100101010110101100011110110011011010001100101011000122122212221121222221212122211121121112211112121112121221111222221211121111111111111111111", "positions_angstrom": [[5.342, 9.455, 10.654], [5.356, 6.507, 5.874], [5.523, 1.612, 9.16], [4.18, 5.397, 5.713], [1.628, 4.806, 5.641], [1.114, 8.47, 7.808], [4.842, 2.459, 10.301], [5.681, 6.749, 12.015], [8.049, 5.33, 6.085], [6.78, 2.412, 8.538], [1.104, 9.001, 17.444], [6.089, 2.103, 6.022], [2.906, 4.525, 7.937], [9.856, 9.249, 19.375], [0.042, 10.028, 6.009], [0.775, 2.448, 13.419], [6.465, 9.43, 11.859], [6.75, 5.894, 5.28], [2.878, 5.591, 9.217], [5.96, 0.191, 9.776], [1.043, 8.726, 6.215], [5.518, 8.136, 9.735], [2.514, 9.02, 5.656], [9.442, 9.755, 8.342], [0.516, 1.585, 9.538], [4.476, 9.098, 7.56], [3.003, 2.642, 12.093], [7.927, 3.803, 6.594], [3.705, 9.615, 10.906], [8.487, 1.21, 6.791], [0.232, 4.513, 10.303], [9.792, 1.074, 10.476], [0.017, 8.71, 8.965], [5.33, 4.099, 12.194], [3.513, 2.834, 6.0], [2.148, 1.672, 13.088], [4.764, 1.654, 14.422], [0.571, 7.324, 5.555], [4.574, 1.642, 6.373], [4.758, 7.742, 8.394], [4.924, 9.404, 15.555], [0.793, 3.137, 9.745], [5.244, 1.57, 12.838], [2.691, 6.742, 15.801], [0.358, 5.767, 5.994], [1.954, 0.868, 9.858], [0.95, 9.07, 10.325], [5.62, 6.753, 7.456], [9.351, 6.058, 8.52], [1.407, 5.6, 9.946], [9.287, 4.902, 9.621], [4.083, 9.208, 5.979], [3.897, 5.389, 10.474], [0.027, 3.918, 13.361], [9.804, 0.37, 7.213], [9.616, 7.435, 9.336], [4.896, 7.964, 5.254], [0.142, 5.61, 7.615], [4.504, 1.344, 7.978], [4.494, 1.398, 17.605], [2.836, 9.248, 19.247], [0.369, 1.413, 7.918], [4.37, 0.25, 5.555], [4.637, 5.555, 11.944], [9.456, 5.36, 5.259], [3.679, 5.669, 13.276], [3.315, 7.041, 8.56], [2.13, 10.131, 10.862], [4.615, 2.705, 11.86], [8.207, 6.273, 7.406], [3.06, 4.377, 6.314], [7.349, 2.369, 7.002], [6.212, 2.53, 18.0], [9.754, 5.392, 23.163], [6.257, 8.199, 23.219], [6.457, 7.74, 17.725], [1.008, 9.35, 22.788], [9.756, 10.642, 23.164], [8.005, 4.099, 22.792], [2.801, 1.29, 19.552], [1.006, 7.88, 21.397], [1.004, 5.356, 21.205], [2.755, 5.392, 23.159], [2.567, 3.878, 16.081], [6.456, 5.92, 14.884], [2.756, 1.516, 21.689], [8.121, 8.946, 17.568], [8.008, 9.349, 22.792], [6.253, 2.949, 23.22], [6.255, 1.513, 21.694], [1.005, 4.1, 22.787], [8.003, 2.628, 21.406], [2.58, 4.049, 19.036], [2.757, 6.766, 21.689], [7.97, 5.028, 19.143], [4.514, 10.605, 21.206], [6.09, 9.23, 19.038], [2.757, 8.202, 23.214], [4.511, 5.356, 21.207], [4.506, 4.1, 22.79], [9.732, 1.193, 19.406], [2.978, 6.605, 19.535], [1.04, 10.407, 19.019], [8.007, 7.879, 21.403], [7.826, 3.711, 17.34], [7.924, 6.328, 17.544], [8.005, 5.353, 21.209], [9.609, 2.322, 17.6], [1.187, 5.316, 15.941], [4.438, 10.477, 19.1], [4.508, 7.88, 21.401], [9.754, 1.514, 21.692], [4.439, 8.735, 14.14], [9.156, 3.953, 14.161], [9.618, 1.42, 15.836], [6.279, 6.5, 19.528], [8.005, 10.604, 21.21], [2.855, 2.622, 17.672], [6.255, 5.39, 23.166], [4.717, 3.964, 17.514], [6.272, 3.931, 19.462], [9.891, 6.574, 15.733], [1.004, 10.605, 21.205], [8.05, 10.29, 19.093], [9.759, 8.202, 23.215], [2.745, 7.763, 17.793], [4.51, 9.35, 22.79], [1.004, 2.629, 21.398], [0.718, 4.934, 19.191], [1.112, 1.561, 17.667], [6.17, 1.241, 19.604], [9.708, 6.385, 19.552], [6.257, 6.764, 21.693], [4.506, 2.63, 21.4], [9.755, 6.765, 21.691], [6.256, 10.64, 23.168], [2.757, 10.642, 23.158], [10.496, 4.158, 17.099], [2.754, 2.952, 23.213], [9.597, 3.789, 19.391], [4.538, 5.269, 19.095], [4.653, 6.606, 17.484], [9.756, 2.952, 23.217], [6.264, 8.515, 15.802], [3.118, 1.395, 14.375], [10.23, 7.49, 13.827], [9.849, 7.731, 17.809], [5.189, 3.038, 15.067], [8.552, 8.838, 13.561], [8.22, 5.065, 15.677], [1.819, 0.194, 12.381], [0.973, 5.106, 13.956], [1.168, 6.353, 17.786], [2.649, 7.571, 13.722], [5.422, 0.408, 15.211], [9.006, 10.404, 14.796], [-0.154, 4.387, 11.832], [4.506, 5.033, 15.499], [7.795, 1.22, 17.7], [6.446, 7.764, 13.643], [8.227, 10.46, 11.198], [4.057, 9.265, 16.92]]}, "run_times": ["melt and quench of 2 cells with the learned potential PET-MAD, 64 runs (162 atoms): 2,402 to 5,779 s each on 4 vCPUs (AMD EPYC, Intel Xeon).", "r²SCAN relaxation, 122 runs (162 atoms): 155 to 1,559 s each on 16 vCPUs (AMD EPYC, Intel Xeon).", "HSE06 single point, 3 runs (162 atoms): 502 to 911 s each on 16 vCPUs (AMD EPYC, Intel Xeon)."]}